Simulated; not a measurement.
{"formula": "MgPd2Ag6", "space_group": "C2/m", "property": "optical response and colour of a metal", "method": {"name": "r²SCAN", "program": "dft", "known_error": "In our tests on 21 metals, its reflectance near 633 nm missed the measured one by 4 percentage points in the median, but by 19 to 28 in copper, TiN and AuAl₂, and in an earlier test by 38 in VN."}, "notes": ["The spectrum is that of independent particles, without local fields or spin–orbit coupling. The free electrons' damping isn't calculated, but taken as 0.1 eV. The transitions between bands are smeared by 0.1 eV, and their lifetimes, which would smooth peaks and dips, are left out.", "A reflectance is a flat surface's at normal incidence, and the colour is that of its mirror reflection in daylight. They and ε are means over polarisations. The film is free-standing and has that mean ε, and the sunlight is AM1.5G. The sphere is far smaller than the wavelength, and a value for a range is a mean over photon energy.", "r²SCAN puts the filled d bands of Ag too high, so any transitions from them begin too low, in a true metal by some tenths of an eV.", "The lowest plasmon is taken as the first energy at which ε₁ rises through zero with an ε₂ under 2, or under 5 if that zero is sharp."], "structure": {"cell": {"a": 12.412, "b": 3.981, "c": 6.4, "beta": 108.69}, "sites": [["Mg", "2a", 0, 0, 0], ["Pd", "4i", 0.4474, 0, 0.6768], ["Ag", "4i", 0.1089, 0, 0.661], ["Ag", "4i", 0.223, 0, 0.3356], ["Ag", "4i", 0.3341, 0, 0.9993]], "relaxed_in": "r²SCAN", "starting_structure": "a calculated one from the Alexandria database"}, "values": {"unscreened_plasma_energy_of_free_electrons_eV": 7.03, "least_unscreened_plasma_energy_over_polarisations_eV": 6.79, "polarisation_of_plasmon_and_onset": "none, as they are those of the mean ε", "lowest_plasmon_eV": null, "interband_onset_eV": null, "reflectance_percent": {"450 nm": 53, "550 nm": 60, "633 nm": 73, "650 nm": 76}, "permittivity_at_633_nm": {"ε1": -9.6, "ε2": 6.3}, "interband_ε2": {"0.5 eV": 69, "0.75 eV": 33, "1 eV": 12, "1.25 eV": 6.0, "1.5 eV": 4.4, "2 eV": 5.7, "3 eV": 6.7, "5 eV": 4.1}, "plasmonic_quality_−ε1/ε2_at_633_nm": 1.5, "colour_CIELAB": {"L*": 83, "a*": 6, "b*": 8, "C*": 11}, "sunlight_absorbed_by_an_opaque_piece_percent": 23, "daylight_through_a_10_nm_film_percent": 46, "width_of_hyperbolic_range_eV": 0.0, "absorption_of_a_small_sphere_in_water_um2_per_um3": {"400 to 700 nm": 32, "700 to 1350 nm": 2.2}, "mean_interband_ε2_from_800_to_2500_nm": 20}, "ground_state": {"method": "r²SCAN", "program": "dft", "energy_above_hull_meV_per_atom": 35, "magnetic_order": "none"}, "notes_on_the_results": {"notes": ["The free electrons' plasma energy is 7.03 eV (7.5 nearly perpendicular to the ab plane, 6.8 at 4° from a and 6.8 along b). The mean ε₁ first rises through zero at 7.33 eV, but with an ε₂ of 2.3 that is too damped to count as a plasmon. With such a loss a zero counts only if its width is under a fifth of its energy, and this one's width is more than that energy. The mean ε has no plasmon up to 24 eV.", "Up to 8 eV, the mean ε₂ of the transitions between bands has a local peak of 7.6 at 2.6 eV. It is already over 1 at 0.3 eV, the lowest energy that is looked at, so no onset is given.", "At 633 nm, depending on the polarisation, the reflectance runs from 68 to 76%, a contrast of 9 points by the unrounded values.", "The absorption of a small sphere of it in water has no strong, clear peak between 0.5 and 5 eV, but rises to 98 μm² per μm³ by 5 eV. The sphere's plasmon needs ε₁ near −3.5 and a small ε₂.", "From 6.96 eV to 7.49 eV, ε₁ is negative for one polarisation and positive for another, and that is the widest of several such stretches. But to count as hyperbolic it has to be larger in size than ε₂ in both, and no such range is 0.05 eV wide. Within that stretch it comes nearest at 7.25 eV, where ε is −0.09 + 2.3i along b and 0.09 + 2.2i at 40° from c."]}, "run_times": {"this_property": ["r²SCAN single point with independent-particle optics (9 atoms, 432 k-points, 137 bands, k·p interpolation between the k-points): 3.2 min on 4 vCPUs (AMD EPYC)."]}}